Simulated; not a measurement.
{"formula": "C22H18N4O4", "space_group": "P-1", "property": "electric field gradients and quadrupole couplings", "method": {"name": "r²SCAN+rVV10", "program": "dft", "known_error": "In our tests on 74 crystals, 83 quadrupole couplings of various elements lay typically 10% from the measured ones, and within 25% four times in five, though small ones can be far off."}, "notes": ["The gradients are for atoms at rest. Vzz is the tensor's principal value of largest size. A coupling is the size of eQVzz/h, for the isotope's tabulated quadrupole moment Q (Stone, IAEA, INDC(NDS)-0833, 2021). A site's number counts its element's sites in the structure's order.", "Our tests had no ²H, and no ¹⁴N in a molecule. Where water or a CH₃, NH₃ or NH₄ group turns, a measured coupling is an average, and can be far smaller."], "caution": "Some of these results are doubtful; see the notes after them.", "structure": {"cell": {"a": 6.863, "b": 7.691, "c": 8.407, "alpha": 74.02, "beta": 86.19, "gamma": 88.19}, "sites": [["C", "2i", 0.0373, 0.0617, 0.3762], ["C", "2i", 0.0733, 0.1003, 0.5338], ["C", "2i", 0.2024, 0.549, 0.2561], ["C", "2i", 0.2526, 0.7298, 0.2248], ["C", "2i", 0.2706, 0.555, 0.9749], ["C", "2i", 0.2739, 0.4625, 0.8489], ["C", "2i", 0.3136, 0.8236, 0.0666], ["C", "2i", 0.3282, 0.7389, 0.9371], ["C", "2i", 0.3422, 0.5596, 0.6898], ["C", "2i", 0.3973, 0.8291, 0.775], ["C", "2i", 0.404, 0.7385, 0.6547], ["H", "2i", 0.1563, 0.4632, 0.3778], ["H", "2i", 0.145, 0.2256, 0.9887], ["H", "2i", 0.168, 0.3309, 0.1705], ["H", "2i", 0.1934, 0.2426, 0.7806], ["H", "2i", 0.2402, 0.7932, 0.3248], ["H", "2i", 0.3483, 0.9657, 0.0384], ["H", "2i", 0.3474, 0.4906, 0.5931], ["H", "2i", 0.44, 0.9692, 0.7475], ["H", "2i", 0.4616, 0.805, 0.5302], ["O", "2i", 0.0836, 0.134, 0.2262], ["O", "2i", 0.1604, 0.2206, 0.5732], ["N", "2i", 0.2104, 0.4692, 0.1346], ["N", "2i", 0.2201, 0.2871, 0.8813]], "relaxed_in": "r²SCAN+rVV10", "starting_structure": "a measured one from the Crystallography Open Database"}, "values": {"sites": {"C1": {"Vzz_1e21_V_per_m2": 3.48, "asymmetry": 0.58}, "C2": {"Vzz_1e21_V_per_m2": 3.42, "asymmetry": 0.4}, "C3": {"Vzz_1e21_V_per_m2": -3.52, "asymmetry": 0.96}, "C4": {"Vzz_1e21_V_per_m2": 2.72, "asymmetry": 0.21}, "C5": {"Vzz_1e21_V_per_m2": -2.22, "asymmetry": 0.07}, "C6": {"Vzz_1e21_V_per_m2": -2.41, "asymmetry": 0.94}, "C7": {"Vzz_1e21_V_per_m2": 4.13, "asymmetry": 0.15}, "C8": {"Vzz_1e21_V_per_m2": 2.72, "asymmetry": 0.38}, "C9": {"Vzz_1e21_V_per_m2": 1.87, "asymmetry": 0.31}, "C10": {"Vzz_1e21_V_per_m2": 1.87, "asymmetry": 0.46}, "C11": {"Vzz_1e21_V_per_m2": 3.24, "asymmetry": 0.16}, "H1": {"Vzz_1e21_V_per_m2": 2.55, "asymmetry": 0.1, "isotope": "2H", "quadrupole_coupling_size_MHz": 0.176, "highest_NQR_line_MHz": 0.137}, "H2": {"Vzz_1e21_V_per_m2": 3.45, "asymmetry": 0.2, "isotope": "2H", "quadrupole_coupling_size_MHz": 0.238, "highest_NQR_line_MHz": 0.191}, "H3": {"Vzz_1e21_V_per_m2": 1.69, "asymmetry": 0.3, "isotope": "2H", "quadrupole_coupling_size_MHz": 0.117, "highest_NQR_line_MHz": 0.096}, "H4": {"Vzz_1e21_V_per_m2": 2.88, "asymmetry": 0.2, "isotope": "2H", "quadrupole_coupling_size_MHz": 0.199, "highest_NQR_line_MHz": 0.16}, "H5": {"Vzz_1e21_V_per_m2": 2.92, "asymmetry": 0.06, "isotope": "2H", "quadrupole_coupling_size_MHz": 0.202, "highest_NQR_line_MHz": 0.154}, "H6": {"Vzz_1e21_V_per_m2": 2.8, "asymmetry": 0.03, "isotope": "2H", "quadrupole_coupling_size_MHz": 0.193, "highest_NQR_line_MHz": 0.146}, "H7": {"Vzz_1e21_V_per_m2": 2.85, "asymmetry": 0.08, "isotope": "2H", "quadrupole_coupling_size_MHz": 0.197, "highest_NQR_line_MHz": 0.152}, "H8": {"Vzz_1e21_V_per_m2": 2.92, "asymmetry": 0.1, "isotope": "2H", "quadrupole_coupling_size_MHz": 0.202, "highest_NQR_line_MHz": 0.156}, "H9": {"Vzz_1e21_V_per_m2": 2.88, "asymmetry": 0.07, "isotope": "2H", "quadrupole_coupling_size_MHz": 0.199, "highest_NQR_line_MHz": 0.152}, "O1": {"Vzz_1e21_V_per_m2": -11.8, "asymmetry": 0.76, "isotope": "17O", "quadrupole_coupling_size_MHz": 7.28, "highest_NQR_line_MHz": 2.01}, "O2": {"Vzz_1e21_V_per_m2": -12.8, "asymmetry": 0.52, "isotope": "17O", "quadrupole_coupling_size_MHz": 7.92, "highest_NQR_line_MHz": 2.27}, "N1": {"Vzz_1e21_V_per_m2": 2.71, "asymmetry": 0.35, "Vzz_axis": "at 82° to the line to its nearest atom, an H", "isotope": "14N", "quadrupole_coupling_size_MHz": 1.34, "highest_NQR_line_MHz": 1.12}, "N2": {"Vzz_1e21_V_per_m2": -7.55, "asymmetry": 0.44, "Vzz_axis": "at 82° to the line to its nearest atom, an H", "isotope": "14N", "quadrupole_coupling_size_MHz": 3.73, "highest_NQR_line_MHz": 3.21}}}, "ground_state": {"method": "r²SCAN+rVV10", "program": "dft", "energy_above_hull_meV_per_atom": 213, "magnetic_order": "none"}, "notes_on_the_results": {"notes": ["By Löwdin's projections, N1's p orbital along the axis of Vzz holds 1.19 electrons, and the two across it 1.37 each on average; N2's p orbital along the axis of Vzz holds 1.68 electrons, and the two across it 1.29 each on average. These counts move charge from anions to cations, so they compare only between sites with like neighbours, and to about 0.03 electron. In our tests such counts followed large changes of a gradient, but not always those of about 10%.", "Where the asymmetry is near 1, Vzz's sign and axis say little.", "The remaining notes are on the crystal's structure and ground state.", "Its volume ends 6% smaller than in the measured structure from which it began. The calculation leaves out thermal and zero-point expansion.", "In our tests on crystals of molecules, so narrow a gap in r²SCAN+rVV10 was typically 25 to 40% narrower than HSE06's, which may itself be too narrow."]}, "run_times": {"this_property": ["r²SCAN+rVV10 single point with electric field gradients (48 atoms, 96 k-points): 25 s on 16 vCPUs (AMD EPYC).", "r²SCAN+rVV10 single point (48 atoms, 96 k-points): 29 s on 16 vCPUs (AMD EPYC).", "Together these used 14 vCPU-minutes."]}}